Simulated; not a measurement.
{"formula": "Rb2BaNpTe4", "space_group": "P2/m", "property": "refractive index and optical absorption", "method": {"name": "r²SCAN+rVV10 by independent particles, moved to HSE06's gap, without excitons, local fields, phonons or spin–orbit coupling", "program": "dft", "known_error": "We have no test on magnets, and in our tests on 54 other crystals with direct gaps over 1.2 eV, it missed the refractive index measured below the gap by 3% on average."}, "notes": ["Spin–orbit coupling, which is left out, splits a partly filled f shell, and may change the gap and this spectrum markedly.", "The onsets share the error of HSE06's gap. We have no test on such magnets, and in our tests on four magnetic dioxides of actinides HSE06 missed the measured gap by 0.3 eV on average.", "The remaining notes are on the crystal's structure and ground state.", "A partly filled 5f shell has several states in r²SCAN, and a calculation can end in one that is up to 0.1 eV per atom above the lowest, with another gap and another ranking of the magnetic orders.", "The ground state's moments on neptunium are the spins alone, without the orbital moments that spin–orbit coupling brings. The real moments on neptunium, and their order, may be quite different, or they may vanish.", "r²SCAN+rVV10 can choose the wrong magnetic order, or give one to a crystal that really has none."], "caution": "Some of these results are doubtful; see the notes after them.", "structure": {"cell": {"a": 8.455, "b": 4.709, "c": 8.731, "beta": 107.49}, "sites": [["Rb", "1a", 0, 0, 0], ["Rb", "1e", 0.5, 0.5, 0], ["Ba", "1f", 0, 0.5, 0.5], ["Np", "1g", 0.5, 0, 0.5], ["Te", "2m", 0.2718, 0, 0.7113], ["Te", "2n", 0.2905, 0.5, 0.2981]], "relaxed_in": "r²SCAN+rVV10", "starting_structure": "a calculated one from the Alexandria database"}, "values": {"refractive_index_at_long_wavelengths": 2.47, "electronic_permittivity": 6.09, "refractive_index_at_589_nm": 2.55, "refractive_index_at_589_nm_by_polarisation": {"at 11° from a": 2.25, "at 29° from c": 2.44, "along b": 2.96}, "birefringence_at_long_wavelengths": 0.292, "birefringence_at_589_nm": 0.704, "abbe_number": null, "onset_of_direct_absorption_at_1_per_μm_eV": 1.38, "onset_above_band_gap_eV": 0.37, "onset_of_direct_absorption_at_10_per_μm_eV": 1.7, "direct_absorption_at_589_nm_per_μm": 12, "efficiency_of_an_ideal_solar_cell_0.5_μm_thick_by_direct_absorption_percent": 22.1}, "ground_state": {"method": "r²SCAN+rVV10", "program": "dft", "energy_above_hull_meV_per_atom": 67, "magnetic_order": "antiferromagnetic"}, "notes_on_the_results": {"notes": ["Every transition is moved up by 0.68 eV, which makes the least direct gap 1.30 eV, as in HSE06. The band gap in HSE06 is 1.02 eV, and without phonons nothing is absorbed between the two.", "The transition across r²SCAN+rVV10's least direct gap is forbidden or nearly so: its Kane energy 2|p|²/m is under 0.01 eV. The first transition at that point whose mean Kane energy is 1 eV or more lies 1.72 eV higher.", "Some polarisation reaches 1 per μm at 1.37 eV, and at 1.55 eV all of them do, a spread of 0.18 eV. The first polarisation lies along a and the last at 39° from c, 67° apart.", "Up to 8 eV, the mean ε₂, smoothed by 0.1 eV, has peaks of 2.9 at 2.2 eV, 5.5 at 4.2 eV and 6.8 at 6.7 eV.", "Light of 589 nm lies above the direct gap, so the index there is the real part of a complex one, which we haven't tested and which can change fast with the wavelength. The mean index doesn't rise from 656 nm to 486, where it is 2.56 and 2.38, so it has no Abbe number.", "Sunlight (AM1.5G) offers 47.4 mA/cm² above the band gap of 1.02 eV, of which a film 500 nm thick on a mirror, with no reflection at its front, absorbs 33.5 by direct transitions. With only the radiative loss of a perfect absorber with that gap, a film's efficiency would be 22.1%. That is as uncertain as the absorption near the edge.", "The shift exceeds the gap that it corrects, so the strength of the absorption near the edge is uncertain. Where that absorption is strong, the index is uncertain too, even at long wavelengths. In a magnet one shift for all transitions is crude, and those within an ion's own shell, which colour many such crystals, are missing. With Np, spin–orbit coupling could lower the edge by anything from almost nothing to about 1.2 eV, and no value from this spectrum is corrected for that. If p, d or f levels of Np and Te form a band edge, spin–orbit coupling mixes them, which can brighten a weak or forbidden transition, though not one that parity forbids, and can shrink the spread between polarisations. r²SCAN+rVV10 misplaces the f levels of Np, so the transitions from or to them are unreliable.", "The remaining notes are on the crystal's structure and ground state.", "In r²SCAN+rVV10, a gap as narrow as this crystal's is often half the real one, or less."]}, "run_times": {"this_property": ["HSE06 single point with band energies, with its SCF unconverged (16 atoms, 15 k-points, bands at 8 k-points, spin-polarised): 1.9 min on 32 vCPUs (AMD EPYC).", "HSE06 single point with band energies, 2 runs (16 atoms, 15 k-points, bands at 8 k-points, spin-polarised): 7.4 to 18 min each on 32 vCPUs (AMD EPYC).", "PBEsol+U single point, 2 runs (16 atoms, 6 k-points, spin-polarised): 26 s to 8.0 min each on 4 vCPUs (Intel Xeon).", "PBEsol+U search for the lowest filling of the orbitals (16 atoms, 6 k-points, spin-polarised, light settings): 4.0 min on 4 vCPUs (Intel Xeon).", "r²SCAN+rVV10 single point with independent-particle optics, 2 runs (16 atoms, 70 k-points, spin-polarised): 61 s (1 k-point for the optics, 63 empty bands) and 24 min (144 empty bands, k·p interpolation between the k-points) on 16 vCPUs (AMD EPYC).", "Together these used 22 vCPU-hours."]}}